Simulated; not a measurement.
{"formula": "Ag2FeSnS4", "space_group": "I-42m", "property": "phonon spectrum", "method": {"name": "harmonic phonons by finite displacements in r²SCAN", "program": "The DFT code for the forces and phonopy 4.13 for the interpolation, with our own scripts for the force constants and sums", "known_error": "In our tests of r²SCAN on magnetic insulators, mostly with a U, the highest optical frequency at Γ, without any longitudinal shift, was typically 1% from the measured one and at worst 35% (17 crystals), and the entropy, which lacks the spins' part, up to 22% too low (4)."}, "notes": ["The force constants are from frozen waves at 6 distinct wavevectors, on a superlattice that is at least 11 Å across.", "Its magnetic state has less symmetry than its space group, as has any distortion that comes with it, which can split modes, and where it makes two kinds of one named point, the softer is listed.", "The LO–TO splitting is from Born charges and ε∞ found by perturbation theory with PBEsol+U, on the crystal as relaxed in PBEsol+U, with a U of 3.5 eV on Fe, so the longitudinal modes and the highest frequency are less sure than the rest.", "The optical frequencies at Γ are without the shift of the longitudinal modes.", "The sums over the modes are given whether or not the crystal survives to each temperature, and leave out anharmonicity, thermal expansion and the spins' part.", "An instability between the calculated wavevectors could be missed, as could a weak one to a uniform strain.", "The Debye temperature is that of a Debye spectrum with the same mean frequency, and can lie far from the usual one, which rests on the sound waves.", "The dispersion's lines are in the reciprocal axes of the conventional cell, and run from Γ up to the wave that doubles the primitive cell. A point with * is interpolated, which is least sure for the lowest branches, and can make a real mode imaginary. At ζ = 0 the longitudinal modes have their shift for that direction. The moments make some equivalent directions unlike. Each line is only one of those, and its indices don't say which.", "Wavevectors q are in the reciprocal axes of the conventional cell.", "The values leave out spin–orbit coupling.", "The remaining notes are on the crystal's structure and ground state.", "r²SCAN can choose the wrong magnetic order, or give one to a crystal that really has none."], "caution": "The crystal's structure or ground state is in some doubt; see the notes after the results.", "values": {"has_imaginary_modes": false, "highest_frequency_cm-1": 343, "optical_frequencies_at_gamma_cm-1": [52, 53, 56, 56, 56, 85, 135, 159, 159, 199, 199, 232, 268, 276, 284, 284, 299, 301, 315, 315, 318], "highest_longitudinal_frequency_at_gamma_cm-1": 335, "frequencies_at_zone_boundary_cm-1": {"q = (1/2, 0, 1/2)": [30, 35, 42, 49, 58, 61, 84, 90, 111, 130, 140, 141, 217, 221, 237, 240, 272, 284, 289, 291, 291, 310, 330, 334], "q = (0, 0, 1)": [32, 32, 41, 47, 47, 63, 63, 76, 94, 112, 161, 161, 201, 201, 245, 257, 280, 281, 281, 291, 298, 315, 315, 343], "q = (1/2, 1/2, 0)": [34, 38, 38, 46, 50, 54, 59, 71, 107, 126, 155, 164, 193, 201, 252, 256, 269, 290, 291, 291, 297, 314, 315, 325]}, "dispersion_cm-1": {"(ζ, 0, 0)": {"ζ = 0": [0, 0, 0, 53, 53, 56, 56, 56, 85, 135, 159, 159, 199, 207, 232, 268, 276, 284, 288, 299, 301, 315, 318, 335], "ζ = 1/4*": [26, 31, 46, 48, 51, 58, 69, 71, 86, 132, 153, 153, 208, 216, 226, 261, 274, 285, 290, 295, 297, 311, 324, 335], "ζ = 1/2*": [29, 35, 45, 51, 53, 63, 84, 92, 109, 131, 141, 141, 214, 225, 234, 241, 272, 286, 288, 292, 294, 310, 330, 333], "ζ = 3/4*": [32, 35, 38, 51, 55, 66, 73, 83, 101, 116, 154, 154, 205, 214, 239, 251, 272, 283, 284, 293, 297, 312, 324, 337], "ζ = 1": [32, 32, 41, 47, 47, 63, 63, 76, 94, 112, 161, 161, 201, 201, 245, 257, 280, 281, 281, 291, 298, 315, 315, 343]}, "(ζ, ζ, 0)": {"ζ = 0": [0, 0, 0, 53, 53, 56, 56, 56, 85, 135, 159, 159, 199, 207, 232, 268, 276, 284, 288, 299, 301, 315, 318, 335], "ζ = 1/8*": [15, 25, 38, 52, 54, 54, 57, 68, 86, 133, 153, 160, 200, 216, 228, 265, 275, 285, 287, 297, 299, 315, 317, 336], "ζ = 1/4*": [27, 43, 46, 48, 52, 55, 57, 82, 99, 132, 139, 161, 199, 217, 234, 259, 274, 286, 288, 293, 296, 316, 317, 334], "ζ = 3/8*": [33, 40, 40, 49, 51, 58, 66, 68, 106, 127, 147, 163, 197, 205, 250, 254, 272, 287, 290, 291, 296, 315, 316, 329], "ζ = 1/2": [34, 38, 38, 46, 50, 54, 59, 71, 107, 126, 155, 164, 193, 201, 252, 256, 269, 290, 291, 291, 297, 314, 315, 325]}, "(0, 0, ζ)": {"ζ = 0": [0, 0, 0, 52, 53, 56, 56, 56, 85, 137, 159, 159, 199, 199, 232, 268, 276, 284, 284, 299, 304, 315, 315, 334], "ζ = 1/4*": [14, 14, 29, 53, 53, 54, 56, 56, 84, 135, 159, 159, 199, 200, 233, 267, 276, 283, 283, 297, 304, 315, 315, 335], "ζ = 1/2*": [25, 25, 49, 51, 51, 56, 58, 58, 82, 130, 160, 160, 200, 200, 237, 264, 278, 282, 282, 292, 303, 315, 315, 339], "ζ = 3/4*": [31, 31, 43, 48, 48, 61, 62, 74, 84, 120, 160, 161, 201, 201, 242, 260, 280, 281, 281, 291, 300, 315, 315, 342], "ζ = 1": [32, 32, 41, 47, 47, 63, 63, 76, 94, 112, 161, 161, 201, 201, 245, 257, 280, 281, 281, 291, 298, 315, 315, 343]}}, "density_of_states": {"bin_width_cm-1": 20, "percent_of_modes": [0, 10, 14, 7, 4, 3, 4, 8, 1, 1, 6, 4, 5, 5, 16, 6, 7, 0]}, "mean_frequency_cm-1": 177, "mean_frequency_by_element_cm-1": {"Ag": 69, "Fe": 173, "Sn": 137, "S": 243}, "debye_temperature_of_the_mean_frequency_K": 340, "widest_gap_cm-1": 29, "branch_groups": [{"branches": 12, "range_cm-1": [0, 164], "kinetic_energy_percent": {"Ag": 47, "Sn": 20, "Fe": 17, "S": 17}}, {"branches": 12, "range_cm-1": [193, 343], "kinetic_energy_percent": {"S": 83}}], "zero_point_energy_meV_per_atom": 33.0, "vibrational_free_energy_meV_per_atom": {"50 K": 32, "100 K": 26, "200 K": 4, "298 K": -29, "600 K": -171, "1000 K": -419}, "vibrational_entropy_J_per_K_mol_atoms": {"50 K": 6.7, "100 K": 14.8, "200 K": 27.5, "298 K": 36.3, "600 K": 53.0, "1000 K": 65.6}, "isochoric_heat_capacity_J_per_K_mol_atoms": {"50 K": 8.7, "100 K": 15.0, "200 K": 21.1, "298 K": 23.0, "600 K": 24.4, "1000 K": 24.8}, "isochoric_specific_heat_at_298_K_J_per_g_K": 0.355, "mean_on_site_force_constant_N_per_m": {"Ag": 47, "Fe": 124, "Sn": 199, "S": 124}, "rms_displacement_along_one_axis_at_298_K_Å": {"Ag": 0.177, "Fe": 0.119, "Sn": 0.11, "S": 0.123}, "rms_displacement_along_one_axis_at_0_K_Å": {"Ag": 0.056, "Fe": 0.05, "Sn": 0.041, "S": 0.055}, "rms_displacement_by_axis_at_298_K_Å": {"Ag": {"c": 0.147, "perpendicular to c": 0.191}, "Fe": {"c": 0.131, "perpendicular to c": 0.113}, "Sn": {"c": 0.114, "perpendicular to c": 0.109}, "S": {"c": 0.118, "perpendicular to c": 0.125}}}, "measured": ["Measured: standard entropy 39.88 J/(K·mol of atoms) (298 K, solid-state EMF).", "Measured: standard entropy 273 J/(mol K) (powder, 298 K, slope of solid-state EMF at 450-514 K)."], "structure": {"cell": {"a": 5.542, "c": 11.906}, "sites": [["Ag", "4d", 0, 0.5, 0.25], ["Fe", "2a", 0, 0, 0], ["Sn", "2b", 0, 0, 0.5], ["S", "8i", 0.2407, 0.2407, 0.1139]], "relaxed_in": "r²SCAN", "starting_structure": "a calculated one from the Materials Project"}, "ground_state": {"method": "r²SCAN", "program": "dft", "energy_above_hull_meV_per_atom": 26, "magnetic_order": "antiferromagnetic"}, "notes_on_the_results": {"notes": ["The zone's boundary is listed only where a wave doubles the cell. The softest mode there has 78% of its kinetic energy on Ag and 14% on S, and moves the atoms mostly perpendicular to c. Ag moves furthest.", "The forces are those of its calculated antiferromagnetic order at 0 K.", "The remaining notes are on the crystal's structure and ground state.", "Without a U, the gap in r²SCAN of a compound with moments on an open d shell can be several times too narrow."]}, "run_times": {"this_property": ["r²SCAN single point, 114 runs (spin-polarised): from 29 s (16 atoms, 144 k-points) to 1.8 min (32 atoms, 72 k-points) on 16 vCPUs (AMD EPYC), summing to 2.1 h.", "PBEsol+U single point, 4 runs (16 atoms, spin-polarised): from 12 s (24 k-points, light settings) to 20 s (30 k-points) on 4 vCPUs (AMD EPYC), summing to 66 s.", "PBEsol+U single point, 2 runs (16 atoms, spin-polarised): 22 s (120 k-points) and 25 s (160 k-points) on 16 vCPUs (AMD EPYC).", "PBEsol+U search for the lowest filling of the orbitals, 2 runs (16 atoms, spin-polarised, light settings): 11 s (15 k-points) and 12 s (12 k-points) on 4 vCPUs (AMD EPYC).", "PBEsol+U relaxation (16 atoms, 64 k-points, spin-polarised, 6 steps): 25 s on 16 vCPUs (AMD EPYC).", "PBEsol+U single point with band energies, 2 runs (16 atoms, 120 k-points, spin-polarised): 14 s (bands at 5 k-points) and 54 s (bands at 140 k-points) on 16 vCPUs (AMD EPYC).", "PBEsol+U DFPT permittivity and Born charges with their ground state (16 atoms, 120 k-points, 672-point k-mesh for the field's response in a reduced basis, spin-polarised): 24 min on 32 vCPUs (Intel Xeon).", "phonopy, phonon spectrum and thermal properties from given force constants (8 atoms): 2 s on 4 vCPUs (AMD EPYC).", "phonopy, phonon density of states from given force constants (8 atoms): 1 s on 4 vCPUs (AMD EPYC).", "phonopy, phonon dispersion from given force constants (8 atoms): 1 s on 4 vCPUs (AMD EPYC).", "Together these used 47 vCPU-hours."]}}